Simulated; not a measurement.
{"formula": "HgCdF5", "space_group": "C2/c", "property": "Bader charges", "method": {"name": "r²SCAN, with Bader's analysis of the density", "program": "our DFT code", "known_error": "In our tests on over 100 crystals, our DFT code's and VASP's mean charges of an element differed by 0.01 e in the median, and by about 0.3 e at most, in perchlorates, where our DFT code's match a calculation with all the electrons."}, "notes": ["Sites are numbered by element in the order of the structure's list, and are given only where an element's atoms differ by 0.05 e or more.", "A Bader charge is not an oxidation state: in a salt it's usually smaller, and in an alloy it also counts how the atoms share the space.", "Our own script averages the atoms' charges, and gives any maximum of the density on a bond between two like atoms of a non-metal or metalloid to those atoms.", "The values leave out spin–orbit coupling.", "The remaining notes are on the crystal's structure and ground state.", "r²SCAN can choose the wrong magnetic order, or give one to a crystal that really has none."], "caution": "The crystal's structure or ground state is in some doubt; see the notes after the results.", "values": {"mean_charges_e": {"Hg": 1.64, "Cd": 1.58, "F": -0.64}, "charges_of_unlike_sites_e": {"F1": -0.7, "F2": -0.65, "F3": -0.62}, "mean_basin_volumes_Å3": {"Hg": 16.5, "Cd": 14.5, "F": 16.2}}, "structure": {"cell": {"a": 9.396, "b": 6.748, "c": 8.28, "beta": 116.35}, "sites": [["Hg", "4a", 0, 0, 0], ["Cd", "4e", 0, 0.4701, 0.25], ["F", "4e", 0, 0.1518, 0.25], ["F", "8f", 0.013, 0.3127, 0.9563], ["F", "8f", 0.2431, 0.0208, 0.6327]], "relaxed_in": "r²SCAN", "starting_structure": "a calculated one from the Alexandria database"}, "ground_state": {"method": "r²SCAN", "program": "our DFT code", "energy_above_hull_meV_per_atom": 84, "magnetic_order": "antiferromagnetic"}, "notes_on_the_results": {"notes": ["The basins leave out 5% of the cell, where the density is under 0.001 electrons per bohr³.", "The remaining notes are on the crystal's structure and ground state.", "The ground state's band edges weren't searched for again with spin–orbit coupling, so its gap with that may be too wide.", "In r²SCAN, a gap as narrow as this crystal's is often half the real one, or less."]}, "run_times": {"this_property": ["Our DFT code, r²SCAN single point with Bader charges (28 atoms, 240 k-points, spin-polarised): 2.5 min on 16 vCPUs (Intel Xeon)."]}}